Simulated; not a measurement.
{"formula": "Al2Se3", "space_group": "P3m1", "property": "spin–orbit splittings at the band edges", "method": {"name": "r²SCAN with spin–orbit coupling", "program": "dft", "known_error": "In our tests on 11 semiconductors with no atom heavier than tellurium, r²SCAN's split-off energies were typically 5% under the measured ones (in Carrier and Wei, arXiv:cond-mat/0403409), while its gaps are usually too narrow, and its spin splittings have had only one test against measurement (Sakano et al., arXiv:1205.3005)."}, "notes": ["The bands, and so the gap, were made self-consistent with spin–orbit coupling, with no atom moved.", "The remaining notes are on the crystal's structure and ground state.", "The gap in r²SCAN+rVV10 is typically 20 to 30% too narrow, by our tests."], "caution": "The crystal's structure or ground state is in some doubt; see the notes after the results.", "values": {"r²SCAN_gap_without_the_coupling_eV": 1.81, "r²SCAN_gap_with_the_coupling_eV": 1.76, "valence_top_at": "Γ", "conduction_bottom_at": "M", "valence_spin_splitting_meV": 0, "valence_spin_splitting_coefficient_α_eV_Å": "under 0.05", "conduction_spin_splitting_meV": 0, "conduction_spin_splitting_coefficient_α_eV_Å": "under 0.05"}, "measured": ["Measured on Al2Se3 (wurtzite, P63mc): band gap 3.1 eV (298 K).", "Measured on Al2Se3 (α): band gap 3.1 eV."], "structure": {"cell": {"a": 3.751, "c": 9.421}, "sites": [["Al", "1a", 0, 0, 0], ["Al", "1b", "1/3", "2/3", 0.4106], ["Se", "1a", 0, 0, 0.2471], ["Se", "1b", "1/3", "2/3", 0.8849], ["Se", "1c", "2/3", "1/3", 0.5415]], "relaxed_in": "r²SCAN+rVV10", "starting_structure": "a calculated one from the Alexandria database"}, "ground_state": {"method": "r²SCAN+rVV10", "program": "dft", "energy_above_hull_meV_per_atom": 22, "magnetic_order": "none"}, "notes_on_the_results": {"notes": ["Without the coupling, neither edge is a threefold level that lies clear of the other bands, so no split-off energy is given.", "Spins at the valence edge: the band's two branches lie within 1 meV of each other. Near Γ they have no splitting that is linear in k, or one with a coefficient under 0.05 eV Å.", "Spins at the conduction edge: the band's two branches lie within 1 meV of each other. Near M they have no splitting that is linear in k, or one with a coefficient under 0.05 eV Å. The fit gives about 0.049, which is too small to be resolved here.", "The remaining notes are on the crystal's structure and ground state.", "The crystal's relaxation began in space group Cm with 5 atoms in the primitive cell, and ended within 0.03 Å of the higher symmetry of space group P3m1.", "The crystal lies 22 meV per atom above another structure of this formula, one built by analogy with a form of GaCrSe₃, in space group Pnma.", "Another structure of this formula, a measured one (COD 2310488) in space group Cc, lies 16 meV per atom below the crystal."]}, "run_times": {"this_property": ["r²SCAN single point, 2 runs (5 atoms): 6 s (72 k-points) and 12 s (336 k-points) on 4 vCPUs (AMD EPYC).", "r²SCAN single point with band energies, 3 runs (5 atoms, 72 k-points): from 8 s (bands at 165 k-points) to 12 s (bands at 66 k-points) on 4 vCPUs, summing to 28 s.", "r²SCAN+SOC single point with band energies (5 atoms, 72 k-points, with a search for the band edges over many further k-points): 12 s on 16 vCPUs (AMD EPYC).", "Together these used 6.3 vCPU-minutes."]}}